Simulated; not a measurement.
{"formula": "YMn4Ga8", "space_group": "I4/mmm", "property": "magnetic ground state among collinear orders", "method": {"name": "r²SCAN", "program": "dft", "known_error": "On metals of V to Ni other than oxides and halides in our tests, it told rightly whether a magnet has a net moment or is an antiferromagnet in 82 of 96, made strong magnets' net moments 14% too large on average, and gave moments to 13 of 22 that have no magnetic order. Its competing phases and elements may have used any of our builds. Put on one zero, their energies agreed within 0.13 meV per atom in nine of ten, but about one magnetic run in fifty ended in another state."}, "notes": ["The moments are spins alone, and a site's is that within a sphere whose radius is about 0.4 of its atom's shortest bond.", "A label such as Ga2 counts that element's sites, in the structure's order.", "Plain r²SCAN's moments in the antiferromagnetic metals that we tested were about right where the measured ones are large, but 1 to 2 μB too high where those are about 2 μB or less. Plain r²SCAN also gives moments, small or large, to many metals that have no magnetic order."], "caution": "Some of these results are doubtful; see the notes after them.", "structure": {"cell": {"a": 8.827, "c": 5.311}, "sites": [["Y", "2a", 0, 0, 0], ["Mn", "8f", 0.25, 0.25, 0.25], ["Ga", "8i", 0.3397, 0, 0], ["Ga", "8j", 0.2704, 0.5, 0]], "relaxed_in": "r²SCAN", "starting_structure": "a calculated one from the Alexandria database"}, "values": {"magnetic_order": "antiferromagnetic", "kind_of_order_is_decided_in_this_method": true, "net_moment_μB_per_formula_unit": 0.0, "site_moments_μB": {"Mn": [3.27, -3.27, 3.19, -3.19], "Ga2": [0.07, -0.07, 0.03, -0.03, 0.0]}, "list_of_orders": [{"order": "the ground state's order (spins opposed in half of the Mn–Mn pairs at 2.61 Å, half at 4.40 Å and half at 6.23 Å)", "energy_meV_per_magnetic_atom": -1.8}, {"order": "parallel spins", "energy_meV_per_magnetic_atom": 0}, {"order": "spins opposed in none of the Mn–Mn pairs at 2.61 Å, 1/4 at 4.40 Å and half at 6.23 Å", "energy_meV_per_magnetic_atom": 14.7}, {"order": "spins opposed in none of the Mn–Mn pairs at 2.61 Å, half at 4.40 Å and half at 6.23 Å", "energy_meV_per_magnetic_atom": 23}, {"order": "spins opposed in all of the Mn–Mn pairs at 2.61 Å, all at 4.40 Å and none at 6.23 Å", "energy_meV_per_magnetic_atom": 35}]}, "ground_state": {"method": "r²SCAN", "program": "dft", "energy_above_hull_meV_per_atom": 48}, "notes_on_the_results": {"notes": ["By their coarse meshes of k-points, the list's energies can be several meV off.", "Spins are opposed in half of the Mn–Mn pairs at 2.66 Å.", "This is the lowest state found from 12 collinear starts. The list's distances and energies, per Mn, are from rougher runs with fewer k-points, on the structure to which parallel spins first relaxed. With the two compared states relaxed and with the full k-points, this state lies 12.9 meV per Mn below parallel spins. The list leaves out further states, from +26 up.", "By our own fit to the orders' energies, the couplings compete. So a non-collinear order, which this search leaves out, may be lower.", "In its magnetic order, a distortion shifts atoms by up to 0.05 Å, which is averaged out in the structure that is given."]}}